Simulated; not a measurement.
{"formula": "NiTaO(PO4)2", "space_group": "Pnma", "property": "magnetic ground state among collinear orders", "method": {"name": "r²SCAN+U (U = 2.4 eV on Ni)", "program": "dft", "known_error": "On oxides and halides with a U in our tests, it told rightly whether a magnet has a net moment or is an antiferromagnet in 158 of 184, missed measured ordered moments by 0.3 μB on average, and gave an order to 10 of 11 that really have none. Its competing phases and elements may have used any of our builds. Put on one zero, their energies agreed within 0.13 meV per atom in nine of ten, but about one magnetic run in fifty ended in another state."}, "notes": ["The moments are spins alone, and a site's is that within a sphere whose radius is about 0.4 of its atom's shortest bond.", "A label such as O2 counts that element's sites, in the structure's order.", "The values with spin–orbit coupling rest on a further run, with no atom moved and the spins started along c. All the others leave it out.", "In our tests on oxides, the gap in r²SCAN with a U missed measured ones by 0.5 eV on average, and was about as often too wide as too narrow."], "caution": "Some of these results are doubtful; see the notes after them.", "values": {"magnetic_order": "antiferromagnetic", "kind_of_order_is_decided_in_this_method": false, "net_moment_μB_per_formula_unit": 0.0, "site_moments_μB": {"Ni": [1.81, -1.81], "O2": [0.08, -0.08], "O3": [0.07, -0.07], "O5": [0.05, -0.05], "O7": [0.33, -0.33]}, "with_spin_orbit": {"sizes_of_spin_moments_μB": {"Ni": 1.8, "O": {"from": 0.0, "to": 0.33}}}, "without_it_on_the_same_k_points": {"sizes_of_spin_moments_μB": {"Ni": 1.81, "O": {"from": 0.0, "to": 0.33}}}, "list_of_orders": [{"order": "the ground state's order (spins opposed in none of the Ni–Ni pairs at 3.19 Å, none at 7.69 Å and all at 8.09 Å)", "energy_meV_per_magnetic_atom": -1.0}, {"order": "spins opposed in none of the Ni–Ni pairs at 3.19 Å, none at 7.69 Å and half at 8.09 Å", "energy_meV_per_magnetic_atom": -0.5}, {"order": "spins opposed in none of the Ni–Ni pairs at 3.19 Å, all at 7.69 Å and half at 8.09 Å", "energy_meV_per_magnetic_atom": -0.5}, {"order": "parallel spins", "energy_meV_per_magnetic_atom": 0}, {"order": "spins opposed in all of the Ni–Ni pairs at 3.19 Å, all at 7.69 Å and half at 8.09 Å", "energy_meV_per_magnetic_atom": 38}]}, "structure": {"cell": {"a": 14.228, "b": 6.384, "c": 7.691}, "sites": [["Ni", "4a", 0, 0, 0], ["Ta", "4c", 0.1237, 0.25, 0.3491], ["P", "4c", 0.3154, 0.25, 0.3746], ["P", "4c", 0.4388, 0.25, 0.8469], ["O", "4c", 0.0211, 0.25, 0.5254], ["O", "4c", 0.0581, 0.25, 0.1462], ["O", "4c", 0.2454, 0.25, 0.5257], ["O", "4c", 0.247, 0.25, 0.2172], ["O", "4c", 0.4731, 0.25, 0.6594], ["O", "8d", 0.1223, 0.5564, 0.3784], ["O", "8d", 0.1168, 0.563, 0.8687]], "relaxed_in": "r²SCAN+U (U = 2.4 eV on Ni)", "starting_structure": "a calculated one from the Materials Project"}, "ground_state": {"method": "r²SCAN+U", "program": "dft", "energy_above_hull_meV_per_atom": 129}, "notes_on_the_results": {"notes": ["By their coarse meshes of k-points, the list's energies can be several meV off.", "The magnetic order is undecided, since the lowest states are too close to rank with confidence. One of them has a net moment of 3.0 μB per formula unit, and the values are for another. Spins are parallel out to 7.69 Å, and opposed in all of the Ni–Ni pairs at 8.09 Å and in none at 8.33 Å. The spins form alternating (100) layers, 7.1 Å apart.", "This is the lowest state found from 14 collinear starts. The list's distances and energies, per Ni, are from rougher runs with fewer k-points, on the structure relaxed from parallel spins. With the full k-points, and relaxed only where that promised a gain, this state lies 1.0 meV per Ni below parallel spins. Relaxing this order promised next to no gain, so its structure is the one to which the parallel start relaxed. The gap depends on the order: in r²SCAN+U and on the same k-points, another state, with a net moment of 3.0 μB per formula unit, has a gap that is 0.05 eV narrower. The list leaves out further states, from +17.8 up.", "The electrons with a U may settle in several states, and this is the lowest that a search found in this cell.", "The ground state's band edges weren't searched for again with spin–orbit coupling, so its gap with that may be too wide."]}}